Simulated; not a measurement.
{"formula": "AgAlTeSe", "space_group": "I2_12_12_1", "property": "Raman spectrum", "method": {"name": "harmonic modes at Γ, from force constants by displacements in r²SCAN+rVV10, and Born charges and Raman tensors by perturbation theory in r²SCAN, with Placzek's formula for a powder's areas at 532 nm and 300 K, off resonance", "program": "The DFT code, with our own scripts for the modes, their symmetries and their areas", "known_error": "In our tests on 40 insulators, half of 110 measured Raman lines were met within 1.4%, and nine in ten within 7%; the line of largest area was the one that is measured strongest in 8 of 10 crystals (whose spectra we took from memory), and no efficiency was set against a measured one."}, "notes": ["Strongest means of largest area. Widths aren't calculated, and a narrow line may stand taller.", "Only a few kinds of bond are examined in naming a mode's motion, so it may also stretch others.", "Stability away from Γ wasn't calculated.", "The values leave out spin–orbit coupling.", "The remaining notes are on the crystal's structure and ground state.", "r²SCAN+rVV10 puts Cu's and Ag's filled d levels too high, so such a compound's gap is typically 0.6 to 1.1 eV too narrow, and can close.", "With spin–orbit coupling a gap in r²SCAN+rVV10 is usually too narrow, so it needn't be nearer the real one than the gap without."], "caution": "Some of these results are doubtful; see the notes after them.", "values": {"lines_allowed_by_symmetry": 21, "strongest_line_cm-1": 166, "strongest_line_percent_of_area": 44, "strongest_line_efficiency_1e-9_per_cm_per_sr": 1400, "total_efficiency_1e-9_per_cm_per_sr": 3100, "lines": [{"frequency_cm-1": 20, "symmetry": "B2", "area_percent_of_strongest": null, "kinetic_energy_and_motion": "Ag 62%, Te 24%"}, {"frequency_cm-1": 26, "symmetry": "B3", "area_percent_of_strongest": null, "kinetic_energy_and_motion": "Ag 62%, Se 20%, Te 16%"}, {"frequency_cm-1": 55, "symmetry": "A", "area_percent_of_strongest": 19, "kinetic_energy_and_motion": "Ag 79%"}, {"frequency_cm-1": 58, "symmetry": "B1", "area_percent_of_strongest": 15, "kinetic_energy_and_motion": "Ag 44%, Te 31%"}, {"frequency_cm-1": 78, "symmetry": "B2", "area_percent_of_strongest": "<1", "kinetic_energy_and_motion": "Te 53%, Ag 37%"}, {"frequency_cm-1": 88, "symmetry": "B3", "area_percent_of_strongest": 5, "kinetic_energy_and_motion": "Se 45%, Ag 40%, Al 16%"}, {"frequency_cm-1": 127, "symmetry": "B3", "area_percent_of_strongest": 8, "kinetic_energy_and_motion": "Ag 34%, Te 33%, Se 24%"}, {"frequency_cm-1": 134, "symmetry": "B1", "area_percent_of_strongest": 3, "kinetic_energy_and_motion": "Te 75%"}, {"frequency_cm-1": 135, "symmetry": "B2", "area_percent_of_strongest": 6, "kinetic_energy_and_motion": "Se 52%, Ag 28%"}, {"frequency_cm-1": 136, "symmetry": "A", "area_percent_of_strongest": 31, "kinetic_energy_and_motion": "Te 81%, Ag 17%"}, {"frequency_cm-1": 140, "symmetry": "B2", "area_percent_of_strongest": 12, "kinetic_energy_and_motion": "Te 58%, Ag 41%"}, {"frequency_cm-1": 142, "symmetry": "B1", "area_percent_of_strongest": 14, "kinetic_energy_and_motion": "Se 74%"}, {"frequency_cm-1": 145, "symmetry": "B3", "area_percent_of_strongest": 10, "kinetic_energy_and_motion": "Se 62%, Ag 32%"}, {"frequency_cm-1": 166, "symmetry": "A", "area_percent_of_strongest": 100, "kinetic_energy_and_motion": "Se 92%"}, {"frequency_cm-1": 183, "symmetry": "B1", "area_percent_of_strongest": "<1", "kinetic_energy_and_motion": "Se 57%, Te 39%"}, {"frequency_cm-1": 309, "symmetry": "B2", "area_percent_of_strongest": "<1", "kinetic_energy_and_motion": "Al 84%, Te 16%"}, {"frequency_cm-1": 312, "symmetry": "B1", "area_percent_of_strongest": "<1", "kinetic_energy_and_motion": "Al 73%, Se 20%; stretches Al–Se"}, {"frequency_cm-1": 324, "symmetry": "B3", "area_percent_of_strongest": "<1", "kinetic_energy_and_motion": "Al 84%; stretches Al–Se"}, {"frequency_cm-1": 336, "symmetry": "A", "area_percent_of_strongest": 4, "kinetic_energy_and_motion": "Al 93%; stretches Al–Se"}, {"frequency_cm-1": 336, "symmetry": "B3", "area_percent_of_strongest": "<1", "kinetic_energy_and_motion": "Al 83%; stretches Al–Se"}, {"frequency_cm-1": 351, "symmetry": "B2", "area_percent_of_strongest": "<1", "kinetic_energy_and_motion": "Al 87%; stretches Al–Se"}], "optical_modes_by_where_symmetry_allows_them": {"Raman": "4A", "Raman and infrared": "5B1 + 6B2 + 6B3"}, "mean_electronic_permittivity": 6.89}, "structure": {"cell": {"a": 6.078, "b": 6.281, "c": 11.382}, "sites": [["Ag", "4c", 0, 0.25, 0.1107], ["Al", "4c", 0, 0.25, 0.6164], ["Te", "4a", 0.7328, 0, 0.25], ["Se", "4b", 0.25, 0.9593, 0]], "relaxed_in": "r²SCAN+rVV10", "starting_structure": "a calculated one, made by putting other elements into a structure from the Materials Project or the Crystallography Open Database and relaxing it with the learned potential PET-OMat"}, "ground_state": {"method": "r²SCAN+rVV10", "program": "dft", "energy_above_hull_meV_per_atom": 27, "magnetic_order": "none"}, "notes_on_the_results": {"notes": ["Its lines under 50 cm⁻¹ aren't counted among the strongest, in the shares or in the efficiencies. They lie close to the laser's own line, and their areas go nearly as the inverse square of an unsure frequency. As calculated, and in percent of the strongest line above 50 cm⁻¹, those areas are 10 at 20 and 6 at 26 cm⁻¹.", "In the vibration at 166 cm⁻¹, with the largest move of an atom taken as 0.1 Å, the first-order changes of length include +0.04 Å for Al–Se (2.41 Å long), +0.02 Å for Al–Te (2.60 Å long) and −0.08 Å for Ag–Se (2.69 Å long).", "With a least direct gap of only 1.59 eV in r²SCAN+rVV10, the Raman strengths are rough, and in our test a gap of 1.2 eV gave ZnO the wrong strongest line. They grow fast as a gap narrows, so any error in the gap shows in them, and a laser of 2.33 eV that is near the real gap, or above it, gives other strengths, by resonance.", "Polar modes are given at their transverse frequencies, with only the Raman area that is scattered within about 15 cm⁻¹ of those. Their longitudinal and oblique waves scatter at other frequencies, up to 368 cm⁻¹, and are left out of the lines, the total and the shares."]}, "run_times": {"this_property": ["r²SCAN+rVV10 finite-difference Γ-point phonons with their ground state (8 atoms, 72 k-points): 41 s on 16 vCPUs (AMD EPYC).", "r²SCAN DFPT permittivity and Born charges with their ground state (8 atoms, 72 k-points, further k-points of its own for the field's response): 24 s on 16 vCPUs (AMD EPYC).", "r²SCAN DFPT Raman tensors and χ⁽²⁾ with their ground state (8 atoms, 4×4×4 k-mesh, 7×7×7 k-mesh for the density and further k-points of its own for the field's response): 5.7 min on 16 vCPUs (AMD EPYC).", "Together these used 1.8 vCPU-hours."]}}